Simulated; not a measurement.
{"material": "amorphous Ga₀.₆Ge₀.₄O₁.₂₄N₀.₃₁ on GaN", "family": "amorphous insulators on GaN and silicon carbide", "design": {"channel": "GaN", "host": "Ga", "guest": "Ge", "share": 0.4, "nitrogen": 0.2}, "what": "one cell of amorphous Ga₀.₆Ge₀.₄O₁.₂₄N₀.₃₁", "formula": "Ga29Ge19N15O59", "method": "Quenched from the melt with the learned potential PET-MAD, which also gave the vibrations, and relaxed with its cell in r²SCAN (our DFT code). The gap with vibrations is from one snapshot, so its difference from the gap at rest is noisy. A gap is at Γ. It passes over one filled level for every 20 anions, and up to as many empty ones that are spread over fewer than ten atoms. The optical permittivity is from r²SCAN in VASP.", "check_against_measurements": {"summary": "Barriers for holes were compared with 18 photoemission values from three groups, mostly of simple oxides on GaN. A change of insulator within one group's values was 0.63 eV off, against 1.03 eV for predicting no change, but among the metal oxides alone it was hardly better than predicting no change. Barriers for electrons failed the same check (1.6 eV off, no better than no change), and oxynitrides, the interface's own dipole and the other properties are unchecked.", "properties": {"barrier for holes": {"bar": "missed, with an error in a change of 0.63 eV, where 0.5 was allowed and predicting no change gives 1.03", "least_change_taken_as_resolved": "0.65 eV"}}, "failed": {"barrier for electrons": "an error in a change of 1.63 eV, against a bar of 0.50 and 1.60 for predicting no change"}}, "known_limit": "Against 12 measured cases on GaN and SiC, ten of this method's conduction edges were within about 0.8 eV, as often high as low. MgO's was about 3 eV too low, and that of an oxide of Al and Ti 1.5 eV too high. So a change in the barrier for electrons between insulators was no better than predicting none.", "caveats": ["By our own rule, a cell is partly crystallised if its cations' strongest Bragg peak is over half a perfect crystal's. Glassy ones have 0.15 to 0.4 of it, and some lie between.", "The hybrid's gaps of these glasses can miss those of real films by about 2 eV either way. Silica's is 9.9 eV against a measured 8.9 (Afanas'ev and Stesmans, 2000), and MgO's barriers on GaN are 2.3 eV for holes and 0.1 for electrons, against a measured 1.2 and 2.8 (Supardan and colleagues, 2019)."], "quench_ps": 15.0, "partly_crystallised": false, "density_g_cm3": 4.65, "optical_permittivity_zz": 3.49, "gap_ev": {"r2scan": 2.202, "hse06": 3.21, "dielectric_dependent_pbe0": 4.282, "dielectric_dependent_pbe0_with_vibrations": 4.207}, "cations": {"Ga": {"anions_around": 4.241, "median_bond_angstrom": 1.889}, "Ge": {"anions_around": 4.263, "median_bond_angstrom": 1.803}}, "largest_force_left_ev_angstrom": 0.03, "structure_from_learned_potential": {"lattice_angstrom": [[11.765, 0.0, 0.0], [0.0, 11.765, 0.0], [0.0, 0.0, 11.765]], "sites_fractional": [["O", 0.2305, 0.7898, 0.2945], ["Ge", 0.0739, 0.4486, 0.3215], ["O", 0.3711, 0.8974, 0.6221], ["Ge", 0.5782, 0.254, 0.2802], ["Ge", 0.2095, 0.0765, 0.772], ["Ga", 0.8442, 0.6797, 0.7646], ["Ga", 0.9903, 0.3276, 0.0834], ["O", 0.6369, 0.5833, 0.0599], ["N", 0.2758, 0.1736, 0.418], ["O", 0.9975, 0.9918, 0.595], ["Ga", 0.3732, 0.1163, 0.1422], ["Ga", 0.4718, 0.9784, 0.3043], ["Ge", 0.2328, 0.6467, 0.3165], ["Ge", 0.6656, 0.5675, 0.9165], ["O", 0.5064, 0.1269, 0.2375], ["O", 0.6085, 0.3471, 0.1717], ["Ga", 0.938, 0.9692, 0.7372], ["O", 0.4036, 0.6843, 0.6734], ["Ga", 0.0897, 0.8672, 0.5193], ["O", 0.8081, 0.0512, 0.764], ["O", 0.4642, 0.3291, 0.3609], ["Ga", 0.6911, 0.5564, 0.5637], ["Ga", 0.0585, 0.3842, 0.6844], ["O", 0.7607, 0.8122, 0.0771], ["Ga", 0.5221, 0.8998, 0.5758], ["Ga", 0.4817, 0.3721, 0.5257], ["Ga", 0.3811, 0.8781, 0.9888], ["Ge", 0.1948, 0.5054, 0.0903], ["O", 0.4021, 0.0629, 0.9973], ["O", 0.5431, 0.2309, 0.549], ["O", 0.1097, 0.6026, 0.016], ["O", 0.933, 0.437, 0.9873], ["Ga", 0.1429, 0.7516, 0.9564], ["O", 0.6418, 0.7403, 0.889], ["O", 0.7397, 0.584, 0.704], ["N", 0.2059, 0.3934, 0.3763], ["O", 0.3458, 0.9792, 0.2163], ["Ga", 0.9795, 0.0128, 0.2469], ["O", 0.5018, 0.1261, 0.7803], ["N", 0.0954, 0.2572, 0.5963], ["N", 0.3117, 0.6118, 0.4429], ["O", 0.2806, 0.5706, 0.1899], ["Ga", 0.4387, 0.6525, 0.5214], ["Ga", 0.942, 0.6016, 0.0094], ["Ge", 0.1183, 0.6511, 0.6936], ["Ge", 0.3056, 0.8096, 0.734], ["O", 0.8914, 0.2582, 0.1841], ["Ge", 0.7761, 0.1576, 0.1598], ["O", 0.2196, 0.931, 0.7861], ["O", 0.0161, 0.8751, 0.1788], ["O", 0.8166, 0.6081, 0.9035], ["O", 0.0573, 0.0767, 0.797], ["O", 0.4614, 0.0011, 0.4582], ["O", 0.5364, 0.5236, 0.5327], ["Ga", 0.8854, 0.2511, 0.3571], ["O", 0.277, 0.1116, 0.6372], ["Ge", 0.1852, 0.3048, 0.9228], ["Ga", 0.7742, 0.09, 0.9166], ["Ge", 0.4204, 0.1748, 0.8946], ["O", 0.516, 0.8629, 0.07], ["N", 0.8433, 0.8327, 0.7063], ["O", 0.9875, 0.6224, 0.7469], ["N", 0.1839, 0.9663, 0.4483], ["O", 0.4759, 0.2905, 0.9625], ["O", 0.307, 0.2498, 0.1842], ["Ga", 0.2506, 0.4826, 0.5074], ["O", 0.7347, 0.4119, 0.5227], ["O", 0.1762, 0.7715, 0.6206], ["O", 0.6716, 0.9589, 0.8986], ["N", 0.7199, 0.1828, 0.3158], ["O", 0.8856, 0.6219, 0.1498], ["O", 0.6103, 0.9105, 0.2967], ["Ge", 0.6582, 0.7779, 0.3852], ["O", 0.1114, 0.3886, 0.8263], ["N", 0.2319, 0.8544, 0.0331], ["O", 0.7393, 0.689, 0.4906], ["Ga", 0.8448, 0.799, 0.5436], ["Ga", 0.7317, 0.0083, 0.3296], ["O", 0.5965, 0.8098, 0.6879], ["O", 0.9495, 0.3924, 0.3739], ["Ga", 0.0055, 0.1283, 0.938], ["O", 0.1386, 0.0457, 0.2178], ["O", 0.204, 0.6984, 0.8125], ["N", 0.8292, 0.0172, 0.2013], ["O", 0.7014, 0.2509, 0.7151], ["O", 0.7581, 0.892, 0.4394], ["Ga", 0.9978, 0.1412, 0.5428], ["Ga", 0.9128, 0.8666, 0.0596], ["O", 0.9105, 0.0054, 0.9725], ["Ge", 0.3117, 0.2954, 0.324], ["Ga", 0.6193, 0.3086, 0.0189], ["Ga", 0.8479, 0.3703, 0.8735], ["Ga", 0.3166, 0.0046, 0.5189], ["N", 0.0005, 0.1239, 0.3775], ["O", 0.9813, 0.7684, 0.488], ["N", 0.2725, 0.1956, 0.8499], ["Ge", 0.516, 0.716, 0.7892], ["Ga", 0.1932, 0.889, 0.1814], ["O", 0.9822, 0.764, 0.9584], ["N", 0.3334, 0.3671, 0.5843], ["Ga", 0.7044, 0.9194, 0.744], ["N", 0.4124, 0.8137, 0.8475], ["N", 0.095, 0.2258, 0.0201], ["O", 0.8957, 0.3777, 0.7155], ["O", 0.0847, 0.4267, 0.1686], ["O", 0.0909, 0.5948, 0.339], ["Ga", 0.7382, 0.6563, 0.1508], ["Ge", 0.5918, 0.1591, 0.6667], ["O", 0.6266, 0.0158, 0.6297], ["O", 0.657, 0.6809, 0.2782], ["O", 0.5277, 0.7762, 0.4666], ["Ge", 0.7937, 0.3184, 0.6176], ["O", 0.8569, 0.2168, 0.5268], ["O", 0.8789, 0.2199, 0.9037], ["Ge", 0.2437, 0.245, 0.5603], ["Ge", 0.6394, 0.8471, 0.9947], ["Ge", 0.1556, 0.0886, 0.3627], ["O", 0.6986, 0.4088, 0.9163], ["O", 0.1347, 0.5179, 0.6187], ["O", 0.544, 0.5702, 0.8251], ["O", 0.2615, 0.4092, 0.0012], ["N", 0.6938, 0.1656, 0.0343]]}, "structure_after_r2scan": {"lattice_angstrom": [[11.839, -0.162, 0.062], [-0.162, 11.467, -0.072], [0.062, -0.072, 11.987]], "sites_fractional": [["O", 0.2314, 0.7964, 0.2943], ["Ge", 0.0778, 0.4479, 0.3188], ["O", 0.3718, 0.8973, 0.6235], ["Ge", 0.5841, 0.2589, 0.283], ["Ge", 0.2105, 0.0789, 0.7715], ["Ga", 0.8433, 0.675, 0.7616], ["Ga", 0.9906, 0.3297, 0.0802], ["O", 0.6318, 0.5824, 0.0551], ["N", 0.2768, 0.1729, 0.4204], ["O", 0.9898, 0.9877, 0.5917], ["Ga", 0.3818, 0.1172, 0.1429], ["Ga", 0.4732, 0.9783, 0.3058], ["Ge", 0.2383, 0.6507, 0.3173], ["Ge", 0.6617, 0.5663, 0.9133], ["O", 0.512, 0.1282, 0.2382], ["O", 0.6132, 0.3539, 0.176], ["Ga", 0.9343, 0.9696, 0.7336], ["O", 0.3999, 0.6791, 0.674], ["Ga", 0.0861, 0.8613, 0.5224], ["O", 0.8075, 0.0519, 0.7649], ["O", 0.4686, 0.3296, 0.3649], ["Ga", 0.6899, 0.5535, 0.5626], ["Ga", 0.0584, 0.3814, 0.6865], ["O", 0.7561, 0.814, 0.0717], ["Ga", 0.5217, 0.8998, 0.576], ["Ga", 0.4779, 0.3706, 0.5276], ["Ga", 0.3832, 0.8796, 0.9861], ["Ge", 0.1964, 0.512, 0.0921], ["O", 0.4016, 0.0622, 0.9981], ["O", 0.5348, 0.2288, 0.557], ["O", 0.1091, 0.606, 0.0208], ["O", 0.9327, 0.4388, 0.9861], ["Ga", 0.1428, 0.7537, 0.9549], ["O", 0.6403, 0.7379, 0.8849], ["O", 0.7392, 0.5755, 0.7008], ["N", 0.2072, 0.3934, 0.3731], ["O", 0.351, 0.9782, 0.2155], ["Ga", 0.9819, 0.0129, 0.2432], ["O", 0.5019, 0.1278, 0.7864], ["N", 0.0944, 0.2535, 0.5968], ["N", 0.3125, 0.6169, 0.4425], ["O", 0.2846, 0.5754, 0.1907], ["Ga", 0.4384, 0.6513, 0.5239], ["Ga", 0.9397, 0.6045, 0.0066], ["Ge", 0.1158, 0.6505, 0.6957], ["Ge", 0.3072, 0.8094, 0.7363], ["O", 0.8964, 0.2596, 0.1842], ["Ge", 0.7797, 0.1574, 0.1601], ["O", 0.2266, 0.9327, 0.7926], ["O", 0.0167, 0.8755, 0.1702], ["O", 0.814, 0.6046, 0.8993], ["O", 0.0578, 0.073, 0.7949], ["O", 0.4595, 0.9986, 0.4575], ["O", 0.5362, 0.5235, 0.5334], ["Ga", 0.886, 0.2502, 0.3577], ["O", 0.277, 0.1119, 0.638], ["Ge", 0.1864, 0.3095, 0.9216], ["Ga", 0.7731, 0.0906, 0.9175], ["Ge", 0.4199, 0.1776, 0.8986], ["O", 0.5151, 0.8612, 0.0672], ["N", 0.8387, 0.83, 0.7047], ["O", 0.986, 0.6192, 0.7498], ["N", 0.1808, 0.9642, 0.4541], ["O", 0.4777, 0.2909, 0.9747], ["O", 0.3149, 0.2512, 0.1877], ["Ga", 0.2466, 0.4849, 0.5057], ["O", 0.7362, 0.4079, 0.5204], ["O", 0.1736, 0.7737, 0.6244], ["O", 0.6667, 0.9605, 0.8952], ["N", 0.7238, 0.1861, 0.3148], ["O", 0.88, 0.631, 0.1428], ["O", 0.6107, 0.9096, 0.301], ["Ge", 0.659, 0.776, 0.3858], ["O", 0.1141, 0.3899, 0.8245], ["N", 0.2357, 0.8536, 0.0334], ["O", 0.7364, 0.6873, 0.4891], ["Ga", 0.8423, 0.7993, 0.5438], ["Ga", 0.7352, 0.0085, 0.3295], ["O", 0.5934, 0.8055, 0.6863], ["O", 0.9528, 0.394, 0.3745], ["Ga", 0.0029, 0.1296, 0.9324], ["O", 0.1432, 0.0455, 0.2236], ["O", 0.2018, 0.6983, 0.8122], ["N", 0.8312, 0.0158, 0.2021], ["O", 0.701, 0.2537, 0.7141], ["O", 0.7618, 0.8936, 0.4382], ["Ga", 0.9941, 0.1386, 0.5387], ["Ga", 0.9107, 0.8657, 0.0577], ["O", 0.9059, 0.0058, 0.972], ["Ge", 0.3153, 0.2957, 0.326], ["Ga", 0.6222, 0.3098, 0.0264], ["Ga", 0.846, 0.3743, 0.872], ["Ga", 0.3163, 0.0012, 0.519], ["N", 0.0, 0.1214, 0.3766], ["O", 0.9777, 0.7565, 0.4962], ["N", 0.2754, 0.1997, 0.8514], ["Ge", 0.5129, 0.7107, 0.787], ["Ga", 0.1979, 0.8902, 0.1788], ["O", 0.9828, 0.7648, 0.9544], ["N", 0.3299, 0.3717, 0.5808], ["Ga", 0.7021, 0.9173, 0.7436], ["N", 0.4133, 0.8114, 0.8467], ["N", 0.0939, 0.2275, 0.0159], ["O", 0.897, 0.3771, 0.7158], ["O", 0.0863, 0.4281, 0.168], ["O", 0.0957, 0.5979, 0.337], ["Ga", 0.7321, 0.657, 0.1474], ["Ge", 0.5879, 0.1613, 0.6712], ["O", 0.625, 0.0169, 0.6319], ["O", 0.6589, 0.6776, 0.2782], ["O", 0.5299, 0.7753, 0.468], ["Ge", 0.7954, 0.3191, 0.617], ["O", 0.8565, 0.2149, 0.5265], ["O", 0.879, 0.2219, 0.9007], ["Ge", 0.2417, 0.2439, 0.5607], ["Ge", 0.637, 0.8466, 0.9911], ["Ge", 0.1548, 0.0856, 0.3674], ["O", 0.6966, 0.4055, 0.9161], ["O", 0.1326, 0.5171, 0.6181], ["O", 0.5409, 0.5624, 0.8228], ["O", 0.2626, 0.417, 0.0003], ["N", 0.6972, 0.1662, 0.0383]]}, "run_times": ["r²SCAN and HSE06 on the channel's crystal in our DFT code (4 atoms): 11 s on 16 vCPUs (Intel Xeon).", "melt, quench and vibrations of the glass with PET-MAD, 6 runs (122 atoms): 2,228 to 2,553 s each on 4 vCPUs (AMD EPYC).", "r²SCAN relaxation of the glass in our DFT code, 6 runs (122 atoms): 348 to 610 s each on 16 vCPUs (Intel Xeon).", "levels of the glass in our DFT code, once with HSE06 and twice with dielectric-dependent PBE0, 6 runs (122 atoms): 679 to 1,600 s each on 16 vCPUs (Intel Xeon).", "melt and quench of the insulator on the channel with PET-MAD, 10 runs (304 atoms): 1,216 to 1,947 s each on 16 vCPUs (AMD EPYC).", "r²SCAN relaxation of the stack in our DFT code, 10 runs (394 atoms): 496 to 2,121 s each on 16 vCPUs (Intel Xeon)."]}